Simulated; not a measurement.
{"series": "added X (10.2 per nm², or 3/4 for each (1×1) cell of the unreconstructed face), on bare Ir(100)", "what_changes": "the halogen X", "about": "These values are gathered from the members' own records, and the series may have further members that aren't given here. A pair of members is compared in the methods that have both. The methods disagree on it if two put it in opposite orders, each by more than any stated margin, and it's otherwise too close to tell if one is within that margin. Signs are counted likewise. A percentage is null where the mean size is within the margin. Agreement between methods doesn't show that they're right.", "quantities": [{"quantity": "the mean energy of 1/2 X₂(g) → X(surface), in eV", "methods_and_checks": ["r²SCAN+rVV10, on the lowest structures that a search on learned potentials and DFT's relaxations found. A mean or a change counts from the starting surface. RPBE and rev-vdW-DF2 are single points on the r²SCAN+rVV10 structures and lattice, and of those only rev-vdW-DF2 has dispersion. The cell keeps the untreated lattice, so a modified layer can be strained. Energies have no zero-point, thermal or spin–orbit terms, and none is a barrier. Against measurements, r²SCAN+rVV10 overbound atoms on metals by a mean 12% of their bonds (28% for halogens), where RPBE erred by 5%, and its shifts of levels were off by 38%. Both missed our marks."], "members": [{"member": "F", "note": "The added atoms lie on the surface, and break none of its back bonds.", "r²SCAN+rVV10": -2.85, "RPBE": -2.18, "rev-vdW-DF2": -2.56}, {"member": "Cl", "note": "The added atoms lie on the surface, and break none of its back bonds.", "r²SCAN+rVV10": -1.93, "RPBE": -1.14, "rev-vdW-DF2": -1.7}, {"member": "Br", "note": "The added atoms lie on the surface, and break none of its back bonds.", "r²SCAN+rVV10": -1.65, "RPBE": -0.81, "rev-vdW-DF2": -1.45}, {"member": "I", "note": "Back bonds broken in the cell: 8. Added atoms that lie beneath a neighbour: 3. Atoms other than H, N, O, S and halogens that lie over 1.2 Å from the starting places that they best match: 1 Ir (up to 5.9 Å; 1 lifted by over 1.5 Å, and at most 4.0).", "r²SCAN+rVV10": -1.54, "RPBE": -0.76, "rev-vdW-DF2": -1.35}], "agreement": {"margin": 0.03, "all methods": {"on_each_member's_sign": {"agree": 4, "disagree": 0}, "on_each_pair's_order": {"agree": 6, "disagree": 0}}, "RPBE against r²SCAN+rVV10": {"on_each_member's_sign": {"agree": 4, "disagree": 0}, "on_each_pair's_order": {"agree": 6, "disagree": 0}, "mean_difference": 0.77, "mean_absolute_difference_as_percent_of_the_mean_size": 38.6, "mean_absolute_difference_in_changes_between_members_as_percent_of_their_mean_size": 12.4}, "rev-vdW-DF2 against r²SCAN+rVV10": {"on_each_member's_sign": {"agree": 4, "disagree": 0}, "on_each_pair's_order": {"agree": 6, "disagree": 0}, "mean_difference": 0.227, "mean_absolute_difference_as_percent_of_the_mean_size": 11.4, "mean_absolute_difference_in_changes_between_members_as_percent_of_their_mean_size": 7.8}}}, {"quantity": "the change of the work function, in eV", "methods_and_checks": [{"for": ["F", "Cl", "Br"], "about": "r²SCAN+rVV10, on the lowest structures that a search on learned potentials and DFT's relaxations found. A mean or a change counts from the starting surface. RPBE and rev-vdW-DF2 are single points on the r²SCAN+rVV10 structures and lattice, and of those only rev-vdW-DF2 has dispersion. The cell keeps the untreated lattice, so a modified layer can be strained. Energies have no zero-point, thermal or spin–orbit terms, and none is a barrier. Against measurements, r²SCAN+rVV10 overbound atoms on metals by a mean 12% of their bonds (28% for halogens), where RPBE erred by 5%, and its shifts of levels were off by 38%. Both missed our marks."}, {"for": ["I"], "about": "r²SCAN+rVV10, on the lowest structures that a search on learned potentials and DFT's relaxations found. A mean or a change counts from the starting surface. RPBE and rev-vdW-DF2 are single points on the r²SCAN+rVV10 structures and lattice, and of those only rev-vdW-DF2 has dispersion. The cell keeps the untreated lattice, so a modified layer can be strained. Energies have no zero-point, thermal or spin–orbit terms, and none is a barrier. Against measurements, r²SCAN+rVV10 overbound atoms on metals by a mean 12% of their bonds (28% for halogens), where RPBE erred by 5%, and its shifts of levels were off by 38%. Both missed our marks. A rebuilt layer's shift of levels depends on the structure that its search ended in, which all the methods share. In 76 such layers a second search moved it by a mean 22% (0.24 eV) in r²SCAN+rVV10, and by up to 2 eV, with a change of sign. It moved 78 plain overlayers' shifts by a mean 4%, and seven of those by 0.05 to 0.5 eV."}], "members": [{"member": "F", "r²SCAN+rVV10": 1.0, "RPBE": 0.89, "rev-vdW-DF2": 0.89}, {"member": "Cl", "r²SCAN+rVV10": 0.08, "RPBE": 0.07, "rev-vdW-DF2": -0.03}, {"member": "Br", "r²SCAN+rVV10": -0.37, "RPBE": -0.39, "rev-vdW-DF2": -0.5}, {"member": "I", "r²SCAN+rVV10": 0.27, "RPBE": 0.26, "rev-vdW-DF2": 0.08}], "agreement": {"margin": 0.03, "all methods": {"on_each_member's_sign": {"agree": 3, "disagree": 0, "too_close_to_tell": 1}, "on_each_pair's_order": {"agree": 6, "disagree": 0}}, "RPBE against r²SCAN+rVV10": {"on_each_member's_sign": {"agree": 4, "disagree": 0}, "on_each_pair's_order": {"agree": 6, "disagree": 0}, "mean_difference": -0.0375, "mean_absolute_difference_as_percent_of_the_mean_size": 8.7, "mean_absolute_difference_in_changes_between_members_as_percent_of_their_mean_size": 7.2}, "rev-vdW-DF2 against r²SCAN+rVV10": {"on_each_member's_sign": {"agree": 3, "disagree": 0, "too_close_to_tell": 1}, "on_each_pair's_order": {"agree": 6, "disagree": 0}, "mean_difference": -0.135, "mean_absolute_difference_as_percent_of_the_mean_size": 31.4, "mean_absolute_difference_in_changes_between_members_as_percent_of_their_mean_size": 6.0}}}, {"quantity": "the energy to take off IrX(g), in eV", "methods_and_checks": ["r²SCAN+rVV10. Each value is one local removal from the lowest structure that a search found, with ligands from within 5 Å. What stays behind was only relaxed, so a value is an upper bound, and can jump by several eV between members with the atom that was within reach and how well its hole heals. All the methods share those structures, so their agreement doesn't make such a jump a trend in etching. None has been checked against a measurement. RPBE and rev-vdW-DF2 are single points on the r²SCAN+rVV10 structures and lattice, and of those only rev-vdW-DF2 has dispersion. The cell keeps the untreated lattice, so a modified layer can be strained. Energies have no zero-point, thermal or spin–orbit terms, and none is a barrier."], "members": [{"member": "Cl", "note": "Bonds cut: 8 Ir–Ir. It had 1 of its 1 ligand already.", "r²SCAN+rVV10": 7.13, "RPBE": 5.06, "rev-vdW-DF2": 7.09}, {"member": "Br", "note": "Bonds cut: 8 Ir–Ir and 1 Ir–Br. It had 1 of its 1 ligand already.", "r²SCAN+rVV10": 6.77, "RPBE": 4.56, "rev-vdW-DF2": 6.73}], "agreement": {"margin": 0.03, "all methods": {"on_each_member's_sign": {"agree": 2, "disagree": 0}, "on_each_pair's_order": {"agree": 1, "disagree": 0}}, "RPBE against r²SCAN+rVV10": {"on_each_member's_sign": {"agree": 2, "disagree": 0}, "on_each_pair's_order": {"agree": 1, "disagree": 0}, "mean_difference": -2.14, "mean_absolute_difference_as_percent_of_the_mean_size": 30.8, "mean_absolute_difference_in_changes_between_members_as_percent_of_their_mean_size": 38.9}, "rev-vdW-DF2 against r²SCAN+rVV10": {"on_each_member's_sign": {"agree": 2, "disagree": 0}, "on_each_pair's_order": {"agree": 1, "disagree": 0}, "mean_difference": -0.04, "mean_absolute_difference_as_percent_of_the_mean_size": 0.6, "mean_absolute_difference_in_changes_between_members_as_percent_of_their_mean_size": 0.0}}}, {"quantity": "the energy to take off IrX₃(g), in eV", "methods_and_checks": ["r²SCAN+rVV10. Each value is one local removal from the lowest structure that a search found, with ligands from within 5 Å. What stays behind was only relaxed, so a value is an upper bound, and can jump by several eV between members with the atom that was within reach and how well its hole heals. All the methods share those structures, so their agreement doesn't make such a jump a trend in etching. None has been checked against a measurement. RPBE and rev-vdW-DF2 are single points on the r²SCAN+rVV10 structures and lattice, and of those only rev-vdW-DF2 has dispersion. The cell keeps the untreated lattice, so a modified layer can be strained. Energies have no zero-point, thermal or spin–orbit terms, and none is a barrier."], "members": [{"member": "Cl", "note": "Bonds cut: 8 Ir–Ir and 6 Ir–Cl. It had 1 of its 3 ligands, but by the net change it left 1 of those behind, and took 3 from other atoms.", "r²SCAN+rVV10": 4.57, "RPBE": 1.67, "rev-vdW-DF2": 4.41}, {"member": "Br", "note": "Bonds cut: 8 Ir–Ir and 4 Ir–Br. It had 1 of its 3 ligands, and took 2 from other atoms.", "r²SCAN+rVV10": 3.42, "RPBE": 0.23, "rev-vdW-DF2": 3.42}, {"member": "I", "note": "Bonds cut: 3 Ir–I. It had 3 of its 3 ligands already.", "r²SCAN+rVV10": 3.25, "RPBE": 1.63, "rev-vdW-DF2": 3.11}], "agreement": {"margin": 0.03, "all methods": {"on_each_member's_sign": {"agree": 3, "disagree": 0}, "on_each_pair's_order": {"agree": 2, "disagree": 1}}, "RPBE against r²SCAN+rVV10": {"on_each_member's_sign": {"agree": 3, "disagree": 0}, "on_each_pair's_order": {"agree": 2, "disagree": 1}, "mean_difference": -2.57, "mean_absolute_difference_as_percent_of_the_mean_size": 68.6, "mean_absolute_difference_in_changes_between_members_as_percent_of_their_mean_size": 118.9}, "rev-vdW-DF2 against r²SCAN+rVV10": {"on_each_member's_sign": {"agree": 3, "disagree": 0}, "on_each_pair's_order": {"agree": 3, "disagree": 0}, "mean_difference": -0.1, "mean_absolute_difference_as_percent_of_the_mean_size": 2.7, "mean_absolute_difference_in_changes_between_members_as_percent_of_their_mean_size": 12.1}}}]}